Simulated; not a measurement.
{"formula": "Sr3PaV2O9", "space_group": "P1", "property": "relaxed structure and formation energy", "method": {"name": "r²SCAN+U (U = 1 eV on V)", "program": "dft", "known_error": "On oxides and halides with a U in our tests, it missed measured formation enthalpies by 0.03 eV per atom and volumes by 1% on average."}, "notes": ["A learned potential took the relaxation's first steps, and DFT finished it. No distortion of lower symmetry was looked for, except any that an order of spins or orbitals brings, so the crystal may be unstable against one.", "The values with spin–orbit coupling rest on a further run, with no atom moved and the spins started along c. All the others leave it out. With Pa to Cm we haven't tested the coupling's effect on the formation energy against measurement, and it can differ much between functionals and between programs.", "The hull is built from a list of measured and predicted phases of these elements, in the same method. Most of those were relaxed by a learned potential and then loosely by DFT, which in a few left the potential's cell as it was.", "The energies of the metals with a U, and of O₂, F₂ and Cl₂, each have a shift that is fitted to measured formation enthalpies.", "A label such as Sr1 counts that element's sites, in the structure's order.", "Our list of phases has no other structure of this formula, so none was compared.", "Few compounds of Pa have been made, so a missing competing phase is likelier than usual.", "Protactinium has no stable isotope, so this crystal is radioactive.", "In our tests on oxides, the gap in r²SCAN with a U missed measured ones by 0.5 eV on average, and was about as often too wide as too narrow.", "r²SCAN+U can choose the wrong magnetic order, or give one to a crystal that really has none.", "With a U, an order of the d orbitals can distort a crystal far more than it really does."], "caution": "Some of these results are doubtful; see the notes after them.", "structure": {"cell": {"a": 5.641, "b": 7.089, "c": 9.883, "alpha": 89.13, "beta": 89.97, "gamma": 89.87}, "sites": [["Sr", "1a", 0, 0, 0], ["Sr", "1a", 0.0018, 0.6939, 0.6642], ["Sr", "1a", 0.4866, 0.6972, 0.1606], ["Sr", "1a", 0.4936, 0.9989, 0.5], ["Sr", "1a", 0.5037, 0.303, 0.8371], ["Sr", "1a", 0.9957, 0.3009, 0.3367], ["Pa", "1a", 0.498, 0.4981, 0.4995], ["Pa", "1a", 0.9957, 0.4993, 0.9997], ["V", "1a", 0.4977, 0.1507, 0.1677], ["V", "1a", 0.498, 0.8508, 0.8308], ["V", "1a", 0.9927, 0.8479, 0.3316], ["V", "1a", 0.9959, 0.1493, 0.6678], ["O", "1a", 0.0014, 0.3124, 0.8304], ["O", "1a", 0.007, 0.9962, 0.5013], ["O", "1a", 0.1944, 0.3483, 0.5772], ["O", "1a", 0.2151, 0.7055, 0.9006], ["O", "1a", 0.2188, 0.0165, 0.238], ["O", "1a", 0.2757, 0.7032, 0.3943], ["O", "1a", 0.2927, 0.0102, 0.7439], ["O", "1a", 0.2988, 0.3536, 0.0752], ["O", "1a", 0.4965, 0.3096, 0.3308], ["O", "1a", 0.5006, 0.6868, 0.6677], ["O", "1a", 0.5066, 0.9969, 0.0005], ["O", "1a", 0.6867, 0.6483, 0.9189], ["O", "1a", 0.7086, 0.2913, 0.6012], ["O", "1a", 0.7298, 0.9693, 0.2698], ["O", "1a", 0.7812, 0.2912, 0.1031], ["O", "1a", 0.7839, 0.9755, 0.7655], ["O", "1a", 0.8056, 0.6462, 0.4253], ["O", "1a", 0.9908, 0.6863, 0.1687]], "relaxed_in": "r²SCAN+U (U = 1 eV on V)", "before_relaxation": {"source": "a calculated one from the Alexandria database", "space_group": "P-3m1", "cell": {"a": 5.753, "c": 7.189}, "sites": [["Sr", "1a", 0, 0, 0], ["Sr", "2d", "1/3", "2/3", 0.2911], ["Pa", "1b", 0, 0, 0.5], ["V", "2d", "1/3", "2/3", 0.8471], ["O", "3e", 0.5, 0, 0], ["O", "6i", 0.1712, 0.8288, 0.6837]]}}, "values": {"formation_energy_eV_per_atom": -3.214, "energy_above_hull_meV_per_atom": 25, "band_gap_eV": 0.73, "gap_is_direct": false, "least_direct_gap_eV": 0.78, "density_g_per_cm3": 6.22, "volume_Å3_per_atom": 13.17, "magnetic_order": "ferromagnetic", "kind_of_order_is_decided_in_this_method": true, "net_moment_μB_per_formula_unit": 3.0, "formation_energy_with_spin_orbit_eV_per_atom": -3.222, "band_gap_with_spin_orbit_eV": 0.73, "dimensions_of_bonding": 3, "is_polar": true, "nearest_neighbours_Å": {"V–O": 1.81, "Pa–O": 2.12, "Sr–O": 2.56}, "neighbours": {"Sr1 and Sr4": "12 O at 2.62 to 3.17 Å [SrO₁₂ cuboctahedron]", "Sr2, Sr3, Sr5 and Sr6": "12 O at 2.56 to 3.38 Å and 1 V at 3.21 to 3.23 Å [distorted SrO₁₂ cuboctahedron]", "Pa1 and Pa2": "6 O at 2.12 to 2.18 Å [PaO₆ octahedron, angles 86 to 94°]", "V1 and V4": "6 O at 1.96 to 2.08 Å [VO₆ octahedron, angles 86 to 95°]", "V2 and V3": "6 O at 1.81 to 2.02 Å [VO₆ octahedron, uneven bonds, angles 85 to 95°]", "O1, O3, O8, O12, O17 and O18": "1 V at 1.98 to 2.03 Å, 1 Pa at 2.12 to 2.18 Å and 4 Sr at 2.63 to 3.19 Å", "O2, O5, O11 and O16": "2 V at 1.95 to 1.99 Å (162 to 177° apart) and 4 Sr at 2.56 to 3.10 Å", "O4, O6, O13 and O15": "1 V at 1.99 to 2.02 Å, 1 Pa at 2.13 to 2.17 Å and 4 Sr (2 at 2.60 to 2.66 and 2 at 2.99 to 3.38 Å)", "O7 and O14": "2 V (1 at 1.81 to 1.82 and 1 at 2.08 Å) (164 to 166° apart) and 4 Sr at 2.58 to 3.08 Å", "O9 and O10": "1 V at 1.98 to 2.00 Å, 1 Pa at 2.15 Å and 4 Sr (3 at 2.75 to 2.83 and 1 at 3.17 to 3.20 Å)"}, "shortest_distances_of_other_pairs_Å": {"Sr–Pa": 3.5, "Sr–Sr": 3.81, "V–V": 3.86}, "lowest_mixture_of_other_formulas": [{"formula": "Sr16V12O39", "space_group": "P1", "share_of_atoms": 0.447, "formation_energy_eV_per_atom": -2.97, "structure_is_from": "the Materials Project"}, {"formula": "Sr2PaVO6", "space_group": "P2_1/c", "share_of_atoms": 0.333, "formation_energy_eV_per_atom": -3.375, "structure_is_from": "Alexandria"}, {"formula": "SrPa2O6", "space_group": "C2/m", "share_of_atoms": 0.15, "formation_energy_eV_per_atom": -3.964, "structure_is_from": "our own calculations"}, {"formula": "SrV2O4", "space_group": "Pmmn", "share_of_atoms": 0.07, "formation_energy_eV_per_atom": -2.745, "structure_is_by_analogy": true}], "energy_above_that_mixture_meV_per_atom": 25}, "notes_on_the_results": {"notes": ["The crystal's relaxation began in space group P-3m1 with 15 atoms in the primitive cell, and didn't keep that symmetry.", "Through their 12 O, Sr1 and Sr4 each share faces with 6 Sr, 2 Pa and 6 V, and corners with 12 Sr. Through their 12 O, Sr2, Sr3, Sr5 and Sr6 each share faces with 6 Sr, 3 Pa and 5 V, and corners with 12 Sr. Through its 6 O, each Pa shares faces with 8 Sr, and corners with 6 V. Through its 6 O, each V shares faces with 8 Sr, and corners with 3 Pa and 3 V (V–O–V 162 to 177°).", "The formation energy is relative to fcc Sr (ferromagnetic in r²SCAN, unlike the real metal; the moments lower that metal by about 8 meV per Sr atom), tetragonal Pa, V's fitted energy and O₂'s fitted energy.", "Occupations of the d shells' natural orbitals, out of 1 for each spin, with U = 1 eV on V: V4, majority 0.92, 0.91, 0.29, 0.23, 0.20 and minority 0.24, 0.21, 0.12, 0.09 × 2; V1, majority 0.92, 0.91, 0.29, 0.23, 0.20 and minority 0.24, 0.21, 0.12, 0.09 × 2; V2, majority 0.97, 0.35, 0.31 × 2, 0.28 and minority 0.30, 0.27, 0.16 × 2, 0.11; V3, majority 0.97, 0.35, 0.33, 0.30, 0.28 and minority 0.30, 0.27, 0.16 × 2, 0.11.", "The electrons with a U may settle in several states, and this is the lowest that a search found in this cell. The orbitals with a U have less symmetry than the starting structure, and the atoms were free to follow.", "The band gap is indirect, from the zone-boundary point k = (0.5, 0.5, 0.5) to a point near k = (0.41, 0, 0.27). Both edges of the gap belong to the majority spin. The least direct gap within one spin lies at the zone-boundary point k = (0.5, 0, 0.5). Here k is in the reciprocal axes of the conventional cell."]}, "run_times": {"relaxation_and_ground_state": ["The learned potential PET-OMat, first guess at the structure, which DFT may not use (15 atoms): 8 s on 4 vCPUs (AMD EPYC).", "r²SCAN+U single point, 10 runs (15 atoms): from 35 s (144 k-points, light settings) to 2.7 min (4×4×4 k-mesh, spin-polarised) on 4 vCPUs (Intel Xeon), summing to 14 min.", "r²SCAN+U single point, 57 runs (spin-polarised): from 11 s (30 atoms, 12 k-points, light settings) to 4.7 min (30 atoms, 120 k-points) on 16 vCPUs, summing to 60 min.", "r²SCAN+U search for the lowest filling of the orbitals, 4 runs (spin-polarised, light settings): from 76 s to 6.8 min (both of those: 15 atoms, 18 k-points) on 4 vCPUs (Intel Xeon), summing to 13 min.", "r²SCAN+U relaxation, 24 runs (spin-polarised): from 40 s (15 atoms, 100 k-points, 2 steps) to 55 min (60 atoms, 36 k-points, 12 steps) on 16 vCPUs, summing to 7.2 h.", "r²SCAN+U relaxation, unconverged, 5 runs (spin-polarised, 30 steps): from 7.7 min (15 atoms, 100 k-points) to 56 min (30 atoms, 48 k-points) on 16 vCPUs, summing to 2.5 h.", "r²SCAN+U single point with band energies, 3 runs (30 atoms, spin-polarised): from 1.9 min (32 k-points, bands at 20 k-points) to 17 min (240 k-points, bands at 189 k-points) on 16 vCPUs (Intel Xeon), summing to 32 min.", "r²SCAN+U+SOC single point with band energies (30 atoms, 32 k-points, bands at 20 k-points): 14 min on 16 vCPUs (Intel Xeon).", "Together these used 184 vCPU-hours."]}}